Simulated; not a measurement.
{"formula": "C16H12BrNO5S", "space_group": "P-1", "property": "band gap", "method": {"name": "HSE06, without phonons or spin–orbit coupling, but for the values that name the coupling", "program": "dft", "known_error": ""}, "notes": ["Coordinates of k are in the reciprocal axes of the conventional cell."], "structure": {"cell": {"a": 5.254, "b": 11.633, "c": 12.675, "alpha": 88.6, "beta": 79.01, "gamma": 83.1}, "sites": [["C", "2i", 0.0075, 0.3834, 0.1514], ["C", "2i", 0.056, 0.2589, 0.1345], ["C", "2i", 0.0626, 0.5828, 0.1342], ["C", "2i", 0.0945, 0.7925, 0.3861], ["C", "2i", 0.1305, 0.6791, 0.4229], ["C", "2i", 0.1688, 0.7928, 0.7913], ["C", "2i", 0.1594, 0.4691, 0.1078], ["C", "2i", 0.1804, 0.3897, 0.7992], ["C", "2i", 0.2107, 0.8792, 0.4262], ["C", "2i", 0.2369, 0.5901, 0.7819], ["C", "2i", 0.2832, 0.6511, 0.5], ["C", "2i", 0.3094, 0.9765, 0.7985], ["C", "2i", 0.3335, 0.4754, 0.7568], ["C", "2i", 0.3627, 0.8528, 0.5039], ["C", "2i", 0.3977, 0.7387, 0.5396], ["C", "2i", 0.4574, 0.0458, 0.8572], ["H", "2i", 0.0268, 0.1849, 0.6731], ["H", "2i", 0.0387, 0.6117, 0.3923], ["H", "2i", 0.0942, 0.8366, 0.7239], ["H", "2i", 0.1806, 0.9674, 0.3974], ["H", "2i", 0.254, 0.2999, 0.7814], ["H", "2i", 0.3099, 0.563, 0.5291], ["H", "2i", 0.3457, 0.4454, 0.0553], ["H", "2i", 0.3241, 0.0882, 0.9258], ["H", "2i", 0.3908, 1.01, 0.1123], ["H", "2i", 0.4519, 0.9184, 0.5379], ["H", "2i", 0.5399, 0.1118, 0.8035], ["H", "2i", 0.5228, 0.4519, 0.7074], ["O", "2i", 0.2215, 0.0067, 0.7196], ["O", "2i", 0.2304, 0.2019, 0.0749], ["O", "2i", 0.2786, 0.8713, 0.8466], ["O", "2i", 0.2718, 0.4059, 0.3773], ["O", "2i", 0.298, 0.1948, 0.3402], ["N", "2i", 0.3574, 0.6914, 0.7541], ["S", "2i", 0.4209, 0.2943, 0.3585], ["Br", "2i", 0.2597, 0.7034, 0.076]], "relaxed_in": "r²SCAN+rVV10", "starting_structure": "a measured one from the Crystallography Open Database"}, "values": {"band_gap_eV": 3.5, "gap_type": "direct", "valence_top_at": "zone-boundary point k = (0.5, 0, 0)", "conduction_bottom_at": "zone-boundary point k = (0.5, 0, 0)", "least_direct_gap_eV": 3.5, "band_gap_with_spin_orbit_eV": 3.5}, "ground_state": {"method": "r²SCAN+rVV10", "program": "dft", "energy_above_hull_meV_per_atom": 287, "band_gap_eV": 2.72, "magnetic_order": "none"}, "notes_on_the_results": {"notes": ["The conduction bands are as low at a point near k = (0.43, 0, 0.56), to within 0.01 eV.", "Spin–orbit coupling doesn't change the gap in r²SCAN on this structure, and so is taken not to change HSE06's.", "The remaining notes are on the crystal's structure and ground state.", "Its volume ends 5% smaller than in the measured structure from which it began. The calculation leaves out thermal and zero-point expansion."]}, "run_times": {"this_property": ["HSE06 single point with band energies (72 atoms, 12 k-points, bands at 6 k-points): 63 s on 32 vCPUs (Intel Xeon).", "r²SCAN single point, 2 runs (72 atoms): 16 s (16 k-points) and 37 s (56 k-points) on 16 vCPUs (Intel Xeon).", "r²SCAN single point with band energies, 3 runs (72 atoms, 16 k-points): from 20 s (bands at 15 k-points) to 94 s (bands at 81 k-points) on 16 vCPUs (Intel Xeon), summing to 2.6 min.", "r²SCAN+SOC single point with band energies (72 atoms, 16 k-points, with a search for the band edges over many further k-points): 29 s on 16 vCPUs (AMD EPYC).", "Together these used 97 vCPU-minutes.", "Of these, the runs added for a study of the band edges with spin–orbit coupling (methods run: r²SCAN, r²SCAN+SOC) used 63 vCPU-minutes.", "A calculation may also rest on runs that weren't added for it."]}}